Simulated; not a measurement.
{"formula": "Y2InTe4", "space_group": "Fd-3m", "property": "band gap", "method": {"name": "HSE06, without phonons or spin–orbit coupling, but for the values that name the coupling", "program": "dft", "known_error": "In our tests HSE06 closed several narrow gaps, of up to 0.3 eV, and an optical one of 0.75 eV. A zero can also be false where the real crystal has a lower symmetry."}, "notes": ["The calculation keeps the crystal's symmetry, so it could miss a gap that needs orbitals or charges to order, or atoms to pair."], "structure": {"origin_choice": 2, "cell": {"a": 12.641}, "sites": [["Y", "16c", 0, 0, 0], ["In", "8b", 0.375, 0.375, 0.375], ["Te", "32e", 0.2427, 0.2427, 0.2427]], "relaxed_in": "r²SCAN+rVV10", "starting_structure": "a calculated one from the Alexandria database"}, "values": {"band_gap_eV": 0.0, "band_gap_with_spin_orbit_eV": 0.0}, "ground_state": {"method": "r²SCAN+rVV10", "program": "dft", "energy_above_hull_meV_per_atom": 81, "band_gap_eV": 0.0, "band_gap_with_spin_orbit_eV": 0.0, "magnetic_order": "none"}, "notes_on_the_results": {"notes": ["When HSE06 is made self-consistent with spin–orbit coupling, there is still no gap."]}, "run_times": {"this_property": ["HSE06 single point with band energies (14 atoms, 3×3×3 k-mesh, bands at 3 k-points): 32 s on 16 vCPUs (AMD EPYC).", "r²SCAN+SOC single point with band energies (14 atoms, 4×4×4 k-mesh, with a search for the band edges over many further k-points): 20 s on 16 vCPUs (AMD EPYC).", "HSE06+SOC single point with band energies (14 atoms, 3×3×3 k-mesh, bands at 1 k-point): 2.5 min on 16 vCPUs (AMD EPYC).", "r²SCAN single point, 2 runs (14 atoms): 7 s (3×3×3 k-mesh) and 42 s (6×6×6 k-mesh) on 4 vCPUs.", "r²SCAN single point with band energies (14 atoms, 5×5×5 k-mesh, bands at 32 k-points): 8 s on 16 vCPUs (AMD EPYC).", "Together these used 60 vCPU-minutes."]}}